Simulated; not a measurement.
{"reaction": "Pd(C5Me5)2 → Pd(C5Me5) + C5Me5", "what": "Loss of C5Me5 from bis(pentamethylcyclopentadienyl)palladium as a radical, in the gas", "ligands": {"C5Me5": "pentamethylcyclopentadienyl"}, "about": "Each species is calculated as one uncharged molecule in vacuum, in its lowest form found, whatever its form in a real solid, liquid or vapour. Molecules are chosen to fill series, and some have never been made.", "series": ["Loss of C5Me5 from M(C5Me5)2 as a radical, in the gas", "Loss of X from PdX2 as a radical, in the gas"], "method": {"program": "The DFT code, in Gaussian basis sets, with all electrons and scalar relativity (X2C).", "structures": "Shapes, conformers and spins were searched with the learned potential OrbMol-v2. The lowest few of each spin were then relaxed in PBE0-D3(BJ), which also gave the harmonic vibrations. That used x2c-TZVPPall on C and H, and the energies' basis on other atoms.", "energies": "Single points on those structures, each with a search for lower electronic states, in x2c-TZVPPall (quadruple zeta from K on) with added diffuse functions, and with no counterpoise correction. Open shells are unrestricted, and so is a singlet where that lowers it. Each species has the spin that is lowest in ωB97M-V, which is the main method. ωB97M(2) is a double hybrid. Its second-order term can fail badly for a partly filled d shell, above all in the first row.", "thermal_terms": "An ideal gas at 1 bar, of rigid rotors with PBE0-D3(BJ)'s unscaled harmonic vibrations. The entropy of modes under about 100 cm⁻¹ is damped by Grimme's formula. Only one conformer counts, so entropies and free energies of floppy molecules are rough. All the methods share these terms, and the spin–orbit shift.", "charges_and_bond_orders": "Intrinsic charges and spin populations come from the DFT code's own form of intrinsic atomic orbitals, and bond orders are Wiberg–Mayer indices in similar orbitals.", "spin_orbit_coupling": "Its shift is that of self-consistent two-component PBE0, in a triple-zeta basis with spin–orbit core potentials on heavy atoms. A light degenerate radical has its first-order lowering instead, and a free F, Cl or Br atom has its hydride's shift plus that lowering (an atom's from the DFT code's built-in PBE atom)."}, "check_against_measurements": "This reaction counts as unchecked, as the check had too few cases like it. On 30 measured transition metals' bond enthalpies (nearly all to F, Cl or methyl, and none of them to Zr or Hf), ωB97M-V is off by a mean of 18 kJ/mol (4.8%), and passes the marks that were set beforehand.", "check_of_the_search": "Of 139 random reactions that were searched again, with 2.5 times the effort and other random starts, 0 of 263 species and 2 of 32 saddles came out over 4 kJ/mol lower. The largest fall in a barrier was 41 kJ/mol (13%). The reaction enthalpies moved by a mean of 0.1 kJ/mol (0.04%). That leaves out 1 whose repeat hadn't ended.", "doubts": ["Some of these results are doubtful; see the notes after them."], "products_less_reactants": {"enthalpy_at_298_K_kJ_per_mol": {"ωB97M-V": 249.6, "PBE0-D3(BJ)": 253.6, "r²SCAN-D4": 262.2, "ωB97M(2)": 301.9}, "agreement": "The 4 values agree on its sign. They span 52 kJ/mol, or 21% of ωB97M-V's.", "its_parts_kJ_per_mol": {"ωB97M-V electronic energy": 261.6, "spin–orbit shift": -0.1, "PBE0-D3(BJ) zero-point energy": -14.3, "heating to 298 K": 2.3}, "PBE0-D3(BJ)_entropy_at_298_K_J_per_mol_K": 226, "ωB97M-V_Gibbs_energy_at_1_bar_kJ_per_mol": {"298 K": 182, "500 K": 136, "700 K": 91}, "D3(BJ)_dispersion's_part_of_PBE0's_value_kJ_per_mol": 37.6}, "the_broken_bond_in_PBE0-D3(BJ)": {"ligand": "C5Me5", "binds": "by 3 of its 5 possible donor atoms", "distances_Å": {"Pd–C": [2.151, 2.231, 2.232, 2.665, 2.665]}, "sum_of_those_bonds'_orders": 0.9, "ligand's_intrinsic_charge_e": -0.31, "ligand's_Bader_charge_e": -0.17, "electronic_energy_to_part_the_unrelaxed_fragments_kJ_per_mol": 297, "their_relaxation_afterwards_kJ_per_mol": {"the rest": -7, "the ligand": -24}}, "ceilings_on_the_rate": {"method": "A rough ceiling, as no path was searched: the equilibrium constant, times the rate at which the two products would rejoin if every collision of hard spheres 5 Å across did so, and at most kT/h. A barrier to rejoining, a change of spin or the need to line up makes the real rate lower, perhaps by powers of ten. It's the forward rate alone, in the high-pressure limit, so a small molecule at a reactor's pressure can be far slower, and a surface far faster. The rates aren't checked against measurements, and an error of 10 kJ/mol changes one 8-fold at 300 °C. The methods share their entropies, whose error can be tenfold too, and isn't in the spread.", "200 °C": {"log10_of_the_rate_per_s": {"ωB97M-V": -6.1, "PBE0-D3(BJ)": -6.5, "r²SCAN-D4": -7.5, "ωB97M(2)": -11.9}, "spread_across_methods_in_powers_of_ten": 5.8, "in_ωB97M-V": {"set_by": "the products' parting", "ΔH_kJ_per_mol": 248, "log10_of_the_prefactor_of_exp(−ΔH/RT)_per_s": 21.3}}, "300 °C": {"log10_of_the_rate_per_s": {"ωB97M-V": -1.3, "PBE0-D3(BJ)": -1.7, "r²SCAN-D4": -2.5, "ωB97M(2)": -6.1}, "spread_across_methods_in_powers_of_ten": 4.8, "in_ωB97M-V": {"set_by": "the products' parting", "ΔH_kJ_per_mol": 247, "log10_of_the_prefactor_of_exp(−ΔH/RT)_per_s": 21.2}}, "400 °C": {"log10_of_the_rate_per_s": {"ωB97M-V": 2.0, "PBE0-D3(BJ)": 1.7, "r²SCAN-D4": 1.0, "ωB97M(2)": -2.1}, "spread_across_methods_in_powers_of_ten": 4.1, "in_ωB97M-V": {"set_by": "the products' parting", "ΔH_kJ_per_mol": 246, "log10_of_the_prefactor_of_exp(−ΔH/RT)_per_s": 21.1}}}, "species": [{"species": "Pd(C5Me5)2", "name": "bis(pentamethylcyclopentadienyl)palladium", "formula": "C20H30Pd", "spin": "singlet", "spins_tried": ["singlet", "triplet"], "electronic_energies_of_other_low_spins_over_this_one_kJ_per_mol": {"triplet": {"ωB97M-V": 10.2, "PBE0-D3(BJ)": 11.9, "r²SCAN-D4": 14.0, "ωB97M(2)": 27.7}}, "starts_relaxed": {"by the learned potential": 66, "by DFT, until clearly higher": 3}, "in_PBE0-D3(BJ)": {"bonds_to_the_centre": [{"ligand": "C5Me5", "count": 2, "binds": "by 3 of its 5 possible donor atoms", "distances_Å": {"Pd–C": [2.151, 2.231, 2.232, 2.665, 2.665]}, "sum_of_those_bonds'_orders": 0.9, "ligand's_intrinsic_charge_e": -0.31}], "angles_degrees": {"C5Me5–Pd–C5Me5": [180]}, "centre's_charge_e": {"intrinsic": 0.62, "Bader": 0.34}, "dipole_moment_D": 0.0, "highest_filled_level_eV": -4.26, "orbital_gap_eV": 2.93, "zero_point_energy_kJ_per_mol": 1161.0, "entropy_at_298_K_J_per_mol_K": 711, "strongest_harmonic_infrared_bands_[cm⁻¹,km/mol]": [[1173, 87], [1358, 80], [3025, 516], [3073, 72], [3132, 152]], "atoms_Å": "Pd 0.000 0.000 0.000; C -0.151 -0.920 -3.002; C -0.974 -0.729 -1.774; C -1.688 0.442 -1.391; C -1.767 1.715 -2.163; C -2.643 0.074 -0.335; C -3.605 1.036 0.262; C -2.374 -1.210 0.045; C -2.970 -1.992 1.158; C -1.241 -1.692 -0.760; C -0.759 -3.102 -0.738; H -0.765 -1.292 -3.829; H 0.652 -1.639 -2.839; H 0.307 0.015 -3.328; H -2.630 1.714 -2.838; H -1.877 2.575 -1.500; H -0.874 1.873 -2.768; H -4.215 0.567 1.034; H -3.085 1.883 0.723; H -4.281 1.453 -0.490; H -2.228 -2.210 1.933; H -3.358 -2.956 0.815; H -3.791 -1.455 1.633; H -1.482 -3.774 -1.215; H 0.189 -3.210 -1.265; H -0.615 -3.457 0.284; C 0.151 0.922 3.001; C 0.974 0.730 1.773; C 1.688 -0.441 1.392; C 1.767 -1.713 2.165; C 2.643 -0.074 0.336; C 3.604 -1.037 -0.261; C 2.375 1.210 -0.045; C 2.971 1.991 -1.160; C 1.241 1.692 0.759; C 0.760 3.102 0.736; H -0.653 1.641 2.837; H -0.307 -0.012 3.328; H 0.764 1.296 3.828; H 2.630 -1.711 2.841; H 0.875 -1.871 2.771; H 1.877 -2.574 1.504; H 4.215 -0.569 -1.033; H 4.281 -1.453 0.492; H 3.084 -1.885 -0.720; H 3.358 2.955 -0.817; H 2.229 2.207 -1.935; H 3.793 1.453 -1.633; H 1.483 3.775 1.212; H -0.188 3.211 1.262; H 0.615 3.457 -0.287"}}, {"species": "Pd(C5Me5)", "name": "(pentamethylcyclopentadienyl)palladium", "formula": "C10H15Pd", "spin": "doublet", "⟨S²⟩_in_ωB97M-V": 0.757, "spins_tried": ["doublet", "quartet"], "starts_relaxed": {"by the learned potential": 30, "by DFT, until clearly higher": 2}, "in_PBE0-D3(BJ)": {"bonds_to_the_centre": [{"ligand": "C5Me5", "count": 1, "binds": "by 3 of its 5 possible donor atoms", "distances_Å": {"Pd–C": [2.145, 2.316, 2.32, 2.752, 2.754]}, "sum_of_those_bonds'_orders": 1.06, "ligand's_intrinsic_charge_e": -0.32}], "centre's_charge_e": {"intrinsic": 0.32, "Bader": 0.17}, "centre's_intrinsic_spin_population": 0.41, "dipole_moment_D": 0.83, "highest_filled_level_eV": -4.58, "orbital_gap_eV": 2.55, "zero_point_energy_kJ_per_mol": 576.2, "entropy_at_298_K_J_per_mol_K": 497, "strongest_harmonic_infrared_bands_[cm⁻¹,km/mol]": [[1483, 30], [3016, 150], [3025, 97], [3071, 38], [3132, 79]], "atoms_Å": "Pd 0.000 0.000 0.000; C -2.342 1.013 1.876; C -1.897 0.891 0.457; C -2.266 -0.141 -0.461; C -3.066 -1.355 -0.136; C -2.042 0.346 -1.813; C -2.354 -0.447 -3.032; C -1.444 1.583 -1.731; C -0.954 2.445 -2.841; C -1.272 1.913 -0.325; C -0.836 3.248 0.169; H -3.329 1.487 1.933; H -1.654 1.619 2.466; H -2.420 0.039 2.361; H -4.137 -1.170 -0.283; H -2.798 -2.197 -0.776; H -2.927 -1.664 0.900; H -3.417 -0.705 -3.085; H -1.802 -1.393 -3.053; H -2.104 0.098 -3.942; H -1.411 3.439 -2.810; H -1.178 2.011 -3.815; H 0.129 2.596 -2.789; H -0.560 3.217 1.224; H 0.023 3.623 -0.390; H -1.636 3.989 0.060"}}, {"species": "C5Me5", "name": "pentamethylcyclopentadienyl radical", "formula": "C10H15", "smiles": "C[C]1C(C)=C(C)C(C)=C1C", "spin": "doublet", "⟨S²⟩_in_ωB97M-V": 0.767}], "notes_on_the_results": {"doubts": ["The reaction energy by ωB97M(2) lies 40 kJ/mol outside the range of ωB97M-V, PBE0-D3(BJ) and r²SCAN-D4. Either side may be wrong, as where one determinant describes a species badly.", "In ωB97M-V the triplet of Pd(C5Me5)2 is only 10 kJ/mol higher, which is too little to be sure of its spin."]}, "run_times": ["search over shapes, conformers and spins, with the learned potential OrbMol-v2, 3 runs (25 to 51 atoms): 55 to 1,002 s each on 4 vCPUs (AMD EPYC).", "PBE0-D3(BJ) relaxations and vibrations, in the DFT code (51 atoms): 1,886 s on 32 vCPUs (Intel Xeon).", "single points in four functionals, with PBE0's charges and bond orders, in the DFT code, 2 runs (51 atoms): 749 to 779 s each on 32 vCPUs (Intel Xeon).", "PBE0-D3(BJ) relaxations and vibrations, in the DFT code (26 atoms): 740 s on 16 vCPUs (AMD EPYC).", "single points in four functionals, with PBE0's charges and bond orders, in the DFT code (26 atoms): 541 s on 16 vCPUs (AMD EPYC).", "PBE0-D3(BJ) relaxations and vibrations, in the DFT code (25 atoms): 180 s on 8 vCPUs (AMD EPYC).", "single points in four functionals, with PBE0's charges and bond orders, in the DFT code (25 atoms): 133 s on 8 vCPUs (AMD EPYC).", "PBE0 single points without and with spin–orbit coupling, in the DFT code (51 atoms): 123 s on 16 vCPUs (AMD EPYC).", "PBE0 single points without and with spin–orbit coupling, in the DFT code, 2 runs (25 to 26 atoms): 63 to 371 s each on 8 vCPUs (AMD EPYC).", "PBE0-D3(BJ) single points of the two unrelaxed fragments, in the DFT code (26 atoms): 35 s on 16 vCPUs (AMD EPYC)."]}